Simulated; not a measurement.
{"defect": "a dangling bond on N, backed by two Si", "passivant": "O in place of the N", "place": "4.5 Å into the amorphous Si₄O₅N₂ from interface 2, Si(001) under Si₄O₅N₂", "stack": "Si₄O₅N₂ on Si(001)", "series": ["one dangling bond's passivants (at H144, a dangling bond on N, backed by two Si) in a stack of Si₄O₅N₂ on Si(001), by the passivant", "O in place of the N on the dangling bonds in a stack of Si₄O₅N₂ on Si(001)"], "model": "The clean cell has 236 atoms and is 11.5 × 11.5 Å in the plane. It repeats 18 Å of Si and 11 Å of amorphous Si₄O₅N₂, with no vacuum. In the plane the Si has r²SCAN's lattice constant (a = 5.444 Å). The film is one small, fully bonded network of about 2.4 g/cm³, which stands in for the glass. The channel's atoms with one, two and three bonds to O or N number 4, 4 and 1 at interface 1, and 4, 5 and 3 at interface 2. The cell is one of 48 networks that were annealed by switching bonds under a model of springs, with six H atoms on chosen sorts of site. The learned potential PET-MAD relaxed the lowest, and r²SCAN chose among eight for a low energy, a clean gap, a small field in the channel and a usual density. The cell was aged until 47 anneals and pushes with PET-MAD proposed nothing that r²SCAN put 0.01 eV lower. r²SCAN then relaxed its atoms and its period. A real interface has many local structures, and this is only one.", "method": "Plane-wave PAW DFT in our DFT code, with waves that fade out about a cutoff of 510 eV and end at 561, the one k-point (¼, ¼, ¼) and 0.01 eV of Gaussian smearing. The meta-GGA r²SCAN and the screened hybrid HSE06 each relaxed all the atoms, at a fixed lattice. The learned potential PET-MAD, which knows no charge, relaxed 11 starts of the bare defect and 15 with the passivant, and proposed their forms. Rough neutral single points, and then the relaxed states' orbitals, suggested which charges could be stable with the Fermi level between about -1.6 and 2.7 eV on HSE06's scale below. No charge past ±4 was tried, nor past ±2 in a cell that differs from the clean one only by an O atom or an added H. r²SCAN relaxed the likeliest forms, and any that were built by rule, with the charge +1, 0 or −1 when bare and +1 or 0 with the passivant. HSE06 relaxed the lowest of them, and further starts. Each charge's lowest state was then solved again with a free spin and a search for lower electronic states. A charge counts only if it stays at the defect, and its periodic images are removed by this study's own solution of Komsa and Pasquarello's model for layered dielectrics. The single points are only of the charges that HSE06 holds. So small a cell can't show a shallow level. A layer's band edges are calculated apart, in the same functional on a k-mesh, and lined up by the potential at its inner atoms. They are the bulk material's, and lack a thin layer's confinement, though a monolayer's are those of the lone sheet. A crystal's have r²SCAN's shift from spin–orbit coupling, which nothing else has, and a glass's lie in the tails of its bands. No energy has vibrations or temperature.", "known_errors": "Against 10 measured activation energies of H₂'s reaction with dangling bonds and of the H's loss, with zero-point terms, HSE06 was 0.35 eV off on average (16% of their size). That missed our marks, but beat predicting no change between like cases. The others' mean misses were: HISS 0.36 eV (17%), r²SCAN 0.39 eV (18%). At the Si and Ge of a channel, its barriers counted from H₂ in the gas were on average 0.33 eV too low (21%), and its energies to free an H atom 0.48 eV too high (18%). Some of the measured barriers count from H₂ dissolved in the oxide, which could move that first error by 0.1 eV (6%) either way. Those are all in Si, SiGe, SiC or SiO₂, and no other material's, passivant's or step's energy was checked. r²SCAN's anharmonic X–H stretches were on average 2.6% from 12 measured ones, some of them on free surfaces. That failed our check, as it did no better between like cases than predicting no change. Against 10 measured levels of dangling bonds at Si and SiC under SiO₂, HSE06 was 0.58 eV off on average (28% of the gap). That failed our check, as it did no better between like cases than predicting no change. On Si its +1/0 levels were on average 0.31 eV too low (28%), and its 0/−1 levels 0.13 eV too high (12%). On SiC those of a C adatom over a second-layer C, which may not be the measured centre, were 2.01 eV too high (62%). Against 46 measured levels of main-group defects in bulk crystals, placed in the middle of such stacks' channels, HSE06 gave a value for 43, and was 0.13 eV off on average (7% of the gap). That missed our marks, but beat predicting no change between like cases. Against 24 measured levels of transition metals placed likewise, HSE06 was 0.18 eV off on average (13% of the gap). That passed our check. Against 9 measured levels in insulators, which are less surely assigned, HSE06 gave a value for 7, and was 0.54 eV off on average (8% of the insulator's calculated gap), mostly too low. That missed our marks, but beat predicting no change between like cases. Against 36 measured valence offsets at insulators, HSE06 was 0.73 eV off on average (36% of their size), mostly too low. That missed our marks, but beat predicting no change between like cases. HSE06's isotropic hyperfine couplings were a median of 22% from 9 measured ones. That missed our marks, but beat predicting no change between like cases. A 4×4 k-mesh moved r²SCAN's formation energies of seven defects by up to 0.03 eV (about 1%) in a stack on Si that is 12 Å wide, and a Si vacancy's by 0.18 eV (about 5%) in one of 11 Å. The search for forms had one round unless the method says two, and it can miss a lower one, above all in a glass. After one round, a harder search put some charge over 0.1 eV lower in r²SCAN in 18 of 70 random defects, by 0.55 eV on average (19% of those formation energies) and up to 1.3. After two, a third round did so in 8 of 50 others, by 0.47 eV on average (23% of those formation energies) and up to 1.0. A state with fewer than two unpaired electrons had our DFT code's light search for lower electronic states, and its standard one lowered none of 180 such states. In 139 defects, VASP's r²SCAN levels on the same structures differed by 0.02 eV on average (0.8% of the first layer's HSE06 gap). In 73 cases drawn at random, a wider search from another seed found a passivated form over 0.1 eV lower in r²SCAN for 21, by up to 3.44 eV (74% of its binding energy). In 69 cases, VASP's r²SCAN binding energy on the same structures differed by 0.03 eV on average (0.5%).", "notes": ["Bare: The defect may have further levels in its own layer's wider gap, since a charge whose orbital lies in the bands of Si can't be kept on it here.", "Bare: At a level outside the gap of Si, one of the two charges would in time give its carrier to those bands. It stays at the defect here, since this thin cell's gap is wider or its own atoms hold it.", "With the passivant: None of the other charges that were tried gave HSE06 a deep level in that range. This cell can't show a shallow level.", "With the passivant: The defect may have further levels in its own layer's wider gap, since a charge whose orbital lies in the bands of Si can't be kept on it here."], "conventions": "Edges, levels and orbitals count from each functional's own valence edge of Si, where that layer comes nearest to the bare defect. A built-in field makes that edge vary with depth, which moves any energy that changes the charge. A binding energy is what it takes to remove the passivant, and a reaction energy is negative where passivation gives energy off. An energy at an edge or at mid-gap has the Fermi level there in Si, and each defect in its lowest held charge. Atoms keep their numbers in the clean stack, added ones follow those, and z runs across the layers. Each near atom is at its periodic image nearest the defect, so a bond may cross the cell's edge. An IAO charge is an atom's charge in our DFT code's intrinsic atomic orbitals.", "band_edges_eV": {"HSE06": {"Si": {"valence": 0.0, "conduction": 1.13}, "amorphous Si₄O₅N₂": {"valence": -2.35, "conduction": 3.65}}, "HISS": {"Si": {"valence": 0.0, "conduction": 1.41}, "amorphous Si₄O₅N₂": {"valence": -2.69, "conduction": 4.18}}, "TASK": {"Si": {"valence": 0.0, "conduction": 1.0}, "amorphous Si₄O₅N₂": {"valence": -2.26, "conduction": 4.36}}, "r²SCAN": {"Si": {"valence": 0.0, "conduction": 0.76}, "amorphous Si₄O₅N₂": {"valence": -1.95, "conduction": 3.08}}, "G₀W₀ from HSE06, in the bulk crystal, on HSE06's scale, with no like correction to the defect's levels": {"known_error": "G₀W₀'s edges aren't shown to be better than the hybrids'. It has no vertex terms or vibrations, its gap of Si is 1.41 eV, or 26% over the 1.12 measured at room temperature, and a start from r²SCAN made seven crystals' gaps 6 to 15% narrower.", "Si": {"valence": -0.55, "conduction": 0.86}}}, "reaction_energy_at_mid-gap_eV": {"exchanging atoms with O₂ molecules and N₂ molecules": {"HSE06": -4.25, "HISS": -4.5, "r²SCAN": -4.09}}, "effect on the gap of Si": {"bare, it has the charge −1 across the gap, as a fixed charge or an ionised acceptor; with the passivant, it is neutral across the gap": ["HSE06", "HISS", "r²SCAN"]}, "lowest_held_charges_as_the_Fermi_level_rises_through_that_gap": {"bare": {"HSE06": ["−1"], "HISS": ["−1"], "TASK": ["−1"], "r²SCAN": ["−1"]}, "passivated": {"HSE06": ["0"], "HISS": ["0"], "r²SCAN": ["0"]}}, "charge_transition_levels_eV": {"bare": {"0/−1": {"HSE06": -0.35, "HISS": -0.05, "TASK": -0.77}}, "passivated": "No deep level was found."}, "agreement_of_the_functionals": {"all_give_the_reaction_with_the_elements_one_sign": true, "all_give_one_effect_on_the_gap": true}, "bare_at_mid-gap_in_HSE06": [{"charge": "−1", "net_spin_moment_mu_B": 0, "atoms": [{"atom": "N143", "bonds_angstrom": {"Si173": 1.626, "Si159": 1.638}, "bond_angles_degrees": [125.2], "iao_charge": -1.2, "iao_charge_in_the_clean_stack": -1.07}], "largest_move_of_a_host_atom_angstrom": {"within 5 Å": 0.16, "beyond": 0.04}, "localised_orbitals": [{"eV": -1.07, "spin": "both", "filling": 1.0, "share_on_the_near_atoms": 0.86, "largest_shares": {"N143": 0.58, "N133": 0.09}}, {"eV": -0.7, "spin": "both", "filling": 1.0, "share_on_the_near_atoms": 0.34, "largest_shares": {"N143": 0.25}}, {"eV": -0.69, "spin": "both", "filling": 1.0, "share_on_the_near_atoms": 0.6, "largest_shares": {"N143": 0.43}}], "included_correction_for_periodic_images_eV": 0.16}], "passivated_in_HSE06": [{"charge": "0", "net_spin_moment_mu_B": 0, "atoms": [{"atom": "O237", "bonds_angstrom": {"Si173": 1.632, "Si159": 1.65}, "bond_angles_degrees": [130.2], "iao_charge": -0.9}], "new_bonds_angstrom": {"Si159–O237": 1.65, "Si173–O237": 1.63}, "largest_move_of_a_host_atom_angstrom": {"within 5 Å": 0.08, "beyond": 0.04}, "included_correction_for_periodic_images_eV": 0.0, "near_atoms_angstrom": {"O237": [0.0, 0.0, 0.0], "Si173": [-1.36, 0.64, -0.64], "Si159": [0.55, 0.01, 1.56], "O208": [1.08, 1.51, 1.8], "O235": [-2.66, 0.0, 0.08], "O204": [-1.53, 2.23, -0.34], "N133": [-0.77, -0.31, 2.61], "O228": [1.67, -1.09, 1.93], "N135": [-1.52, 0.33, -2.33], "O210": [-1.28, -2.78, 1.58], "Si166": [1.44, 2.95, 1.14], "O194": [2.48, 2.55, -0.06], "Si176": [-0.29, 0.16, -3.56], "O214": [-1.4, 2.34, 2.31], "Si164": [-1.4, 3.21, 0.95], "Si172": [-1.85, 0.96, 3.03], "O191": [0.58, -1.25, -3.45]}}], "charges_tried_and_not_held_with_the_passivant": {"HSE06": {"+1": "a hole lay in the stack's own filled states, wholly or in part"}, "r²SCAN": {"+1": "a hole lay in the stack's own filled states, wholly or in part"}}, "run_times": ["r²SCAN relaxation in our DFT code, 8 runs (235 to 236 atoms): 59 to 262 s each on 16 vCPUs (AMD EPYC, AMD EPYC 9755, Intel Xeon 6975P-C).", "search of the defect's forms with the learned potential PET-MAD, 2 runs (235 atoms): 127 to 138 s each on 16 vCPUs (AMD EPYC, Intel Xeon).", "r²SCAN single point with a search for lower states in our DFT code, 3 runs (235 to 236 atoms): 88 to 151 s each on 16 vCPUs (AMD EPYC, Intel Xeon 6975P-C).", "r²SCAN rough single points on the proposed forms in our DFT code, 3 runs (235 atoms): 33 to 119 s each on 16 vCPUs (AMD EPYC, Intel Xeon 6975P-C).", "HSE06 relaxation in our DFT code, 4 runs (235 to 236 atoms): 182 to 1,133 s each on 16 vCPUs (AMD EPYC, AMD EPYC 9755, Intel Xeon 6975P-C).", "HSE06 single point with a search for lower states in our DFT code, 3 runs (235 to 236 atoms): 29 to 37 s each on one H200.", "HSE06 relaxation in our DFT code, 2 runs (235 atoms): 26 to 32 s each on one H200.", "HISS single point with a search for lower states in our DFT code, 3 runs (235 to 236 atoms): 45 to 62 s each on one H200.", "TASK single point with a search for lower states in our DFT code, 3 runs (235 to 236 atoms): 90 to 599 s each on 16 vCPUs (AMD EPYC).", "HSE06 single point with a search for lower states in our DFT code (235 atoms): 556 s on 32 vCPUs (AMD EPYC).", "HISS single point with a search for lower states in our DFT code (235 atoms): 1,188 s on 32 vCPUs (Intel Xeon)."]}